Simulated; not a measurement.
{"formula": "C8H12N2O6", "space_group": "P2_1/c", "property": "refractive index and optical absorption", "method": {"name": "r²SCAN+rVV10 by independent particles, moved to HSE06's gap, without excitons, local fields, phonons or spin–orbit coupling", "program": "dft", "known_error": "In our tests on three crystals of molecules or rare-gas atoms the refractive index was 6 to 9% too high, partly because their relaxed cells are denser than the measured ones."}, "notes": ["Local fields, which are strong in a molecule or a molecular ion, would lower the index most along its bonds, and can halve the birefringence, though they hardly changed a carbonate's.", "The onsets rest on HSE06's gap, which is too narrow in such crystals, and leave out excitons, which lower a real edge and so take back much of that error, or reverse it. In our two tests, that gap lay 0.3 and 0.4 eV above the measured edge of absorption.", "Coordinates of k are in the reciprocal axes of the conventional cell.", "The remaining notes are on the crystal's structure and ground state.", "In a crystal of molecules, the gap in r²SCAN+rVV10 was typically 35 to 45% narrower than by G₀W₀ in our tests."], "structure": {"cell": {"a": 5.313, "b": 10.809, "c": 8.303, "beta": 98.2}, "sites": [["C", "4e", 0.0684, 0.0502, 0.1455], ["C", "4e", 0.1458, 0.5953, 0.4561], ["C", "4e", 0.1454, 0.1016, 0.3126], ["C", "4e", 0.3126, 0.6959, 0.4092], ["H", "4e", 0.2242, 0.7136, 0.9185], ["H", "4e", 0.2383, 0.1618, 0.7443], ["H", "4e", 0.2799, 0.0561, 0.5345], ["H", "4e", 0.345, 0.6859, 0.283], ["H", "4e", 0.4944, 0.6953, 0.4887], ["H", "4e", 0.4934, 0.082, 0.7672], ["O", "4e", 0.1183, 0.2113, 0.3445], ["O", "4e", 0.2402, 0.0188, 0.4179], ["O", "4e", 0.3193, 0.088, 0.7072], ["N", "4e", 0.2086, 0.5428, 0.6017]], "relaxed_in": "r²SCAN+rVV10", "starting_structure": "a measured one from the Crystallography Open Database"}, "values": {"refractive_index_at_long_wavelengths": 1.71, "electronic_permittivity": 2.93, "refractive_index_at_589_nm": 1.76, "refractive_index_at_589_nm_by_polarisation": {"at 17° from a": 1.61, "along b": 1.79, "at 25° from c": 1.86}, "birefringence_at_long_wavelengths": 0.213, "birefringence_at_589_nm": 0.254, "abbe_number": 21, "onset_of_direct_absorption_at_1_per_μm_eV": 4.04, "onset_above_band_gap_eV": 0.0, "onset_of_direct_absorption_at_10_per_μm_eV": 4.06, "direct_absorption_at_589_nm_per_μm": 0, "efficiency_of_an_ideal_solar_cell_0.5_μm_thick_by_direct_absorption_percent": 0.0}, "ground_state": {"method": "r²SCAN+rVV10", "program": "dft", "energy_above_hull_meV_per_atom": 162, "magnetic_order": "none"}, "notes_on_the_results": {"notes": ["Every transition is moved up by 0.93 eV, which makes the least direct gap 4.04 eV, as in HSE06. That is also its band gap.", "The transition across r²SCAN+rVV10's least direct gap, at the zone-boundary point k = (0.5, 0, 0), is weak: its Kane energy 2|p|²/m is 0.33 eV, as a mean over polarisations. The first transition at that point whose mean Kane energy is 1 eV or more lies 1.63 eV higher. But absorption is strong just above that gap, so the transition across the least direct gap doesn't describe the edge.", "Some polarisation reaches 1 per μm at 4.04 eV, and at 5.25 eV all of them do, a spread of 1.21 eV. The first polarisation lies at 26° from c and the last at 3° from c, 22° apart. In between, the strongest absorption falls back to 0.67 per μm, at 5.16 eV.", "Up to 11 eV, the mean ε₂, smoothed by 0.1 eV, has 5 peaks, of which the lowest in energy and the most prominent are 2.5 at 4.5 eV, 3.5 at 5.6 eV, 1.7 at 6.6 eV and 3.3 at 7.7 eV.", "The remaining notes are on the crystal's structure and ground state.", "Its volume ends 7% smaller than in the measured structure from which it began. The calculation leaves out thermal and zero-point expansion."]}, "run_times": {"this_property": ["HSE06 single point with band energies (56 atoms, 12 k-points, bands at 7 k-points): 40 s on 16 vCPUs (Intel Xeon).", "r²SCAN+rVV10 single point with independent-particle optics (56 atoms, 40 k-points, 20-point k-mesh for the optics, 213 bands, k·p interpolation between the k-points): 33 s on 16 vCPUs (Intel Xeon).", "r²SCAN+rVV10 single point with independent-particle optics (56 atoms, 40 k-points, 1 k-point for the optics, 75 empty bands): 25 s on 16 vCPUs (Intel Xeon).", "Together these used 26 vCPU-minutes."]}}